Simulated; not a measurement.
{"what": "The least recoil energy that knocks GeH off a surface, as in sputtering and in the ion step of plasma atomic layer etching", "surface": "Si₀.₅Ge₀.₅(100)-(2×1), with one H on each dimer atom", "kick": "It's given to the group GeH, led by its Ge, along the outward normal.", "series": "Other records change the material, its ending, the modifier, its coverage, the kicked atoms or the angle.", "method": "Born–Oppenheimer molecular dynamics in plane-wave PAW DFT, with r²SCAN in VASP, a cutoff of 400 eV and no dipole correction. It has a shifted 2×2 mesh, Gaussian smearing of 0.08 eV, whose free energy it follows, and the PAW files Ge, H and Si.", "search": "The kicked atoms are given one common velocity, and the rest start still, at 0 K. Velocity Verlet moves them on VASP's forces, with no thermostat and a time step that keeps each move under about 0.1 Å. As bonds stretch, the electrons are solved again from spin-polarised starts, and a lower state is taken. A trial near the threshold then goes back to about where that state became the lower. The energy that it still gains is added to the outward motion of the kicked atoms and their ligands. A trial ends once the leading atom has turned back, or has come clear, with whatever it carries, by 2.5 Å more than the covalent radii's sum and at least 4 Å, or by 0.8 Å less once it's over the whole slab and pulled by under 0.2 eV/Å. One that does neither in 1.6 ps or 700 steps, or that nears the slab's next image, counts as not leaving. One that is clear counts as leaving if it has energy to spare. That is its kinetic energy along the normal, less the binding that remains and the numerical drift of the total energy, of which a hot molecule, or one with atoms that weren't kicked, is charged only its rise's share. The binding comes from the slab and the fragment calculated apart, each neutral and as it stands. Kicks are tried until one that takes it off and one that doesn't lie within 6%. That assumes that a stronger kick never does less, which can fail where the atom runs into others or can take them with it. Where that seemed likely, a weaker kick was tried too.", "limits": "This is one site and one direction, and counts only the first flight. What leaves is taken to be neutral, and the electrons stay in their lowest state that was found. Their total spin is free to change, which a real flight may be too quick for, and would then cost more. There are no vibrations, which would spread the threshold, and no spin–orbit coupling, which would lower it for a heavy open-shell atom. It isn't the ion energy at which sputtering begins, since an ion passes on only part of its energy, and that has to be turned outwards.", "check_against_measurements": "Three thresholds in r²SCAN were checked against electron-beam damage. A threshold's largest part is the energy to free an atom, which was checked by 24 elements' cohesive energies, without zero-point or spin–orbit terms. In r²SCAN those are a mean of 0.36 eV (6%) off, and the differences between elements 0.51 eV (25%), of which 94% have the right sign. The three thresholds meet the marks that were set beforehand, and those differences miss theirs, of 20%. Neither check has a surface of this sort, so it's unchecked.", "slab": "Ge₂₈H₂₄Si₂₈, over 122 Å². The slab was cut from the bulk crystal, with 7 atomic layers and an H-capped back. The lowest 2 layers and their H are held. The alloy is one random arrangement, with each layer half Ge and every dimer Si–Ge, whereas Ge gathers at a real face. Its lattice is r²SCAN+rVV10's, from our DFT code. Its free atoms were relaxed in r²SCAN in VASP, to a largest force of 0.03 eV/Å.", "threshold_in_r²SCAN": {"eV": 9.57, "between_eV": [9.303, 9.832], "found": "as the middle of those two kicks, to within 2.8%", "the_Ge_leaves_just_above_it_as": "GeH", "ratio_to_the_frozen_removal_energy": 1.49}, "the_kicked_atoms": {"about": "In r²SCAN, before the kick. Bonds are judged by distance, up to 1.25 times the covalent radii's sum, but none is counted between a compound's cations, and only one for an H on a non-metal. Bader's charges scatter by about 0.1 e between like atoms, and divide a bond between the host's own atoms unreliably.", "kicked_mass_Da": 73.6, "depth_of_the_Ge_under_the_highest_atom_Å": 1.49, "bonds_to_the_rest_Å": {"Ge–Si": [2.4, 2.41, 2.44]}, "bonds_within_the_group_Å": {"Ge–H": [1.54]}, "Bader_charges_e": {"the_kicked_Ge": 0.02, "the_whole_group": -0.25, "mean_of_the_atoms_that_hold_it": {"Si": 0.44}}, "the_slab's_gap_on_these_k_points_eV": 1.71}, "frozen_removal_energy": {"about": "The energy to take the kicked atoms far away with every atom frozen, theirs and the slab's, as single points on the r²SCAN structure. The slab and the free atoms are each neutral, and each the lowest that a few starting spins led to. The other methods start from r²SCAN's electronic states, and only rVV10 has long-range dispersion. Nothing relaxes, so it's more than a desorption energy.", "eV": {"r²SCAN": 6.43, "r²SCAN+rVV10": 6.6, "PBEsol": 6.52, "RPBE": 5.64, "HSE06": 6.52}, "the_methods": "agree that it costs energy", "spread_eV": 0.96, "spread_%_of_r²SCAN's": 14.9, "moments_in_r²SCAN_μB": {"free GeH": 1, "the slab that is left": 1.0}}, "trials_in_r²SCAN": [{"kick_eV": 9.303, "outcome": "the Ge turned back", "after_fs": 247, "steps_calculated": 248, "highest_rise_of_the_group's_centre_Å": 4.13, "gained_by_changes_of_spin_state_eV": 0.02, "drift_of_the_total_energy_%_of_the_kick": -0.5}, {"kick_eV": 9.832, "outcome": "GeH leaves", "after_fs": 218, "steps_calculated": 214, "highest_rise_of_the_group's_centre_Å": 4.98, "kinetic_energy_along_the_normal_eV": 0.44, "binding_that_remains_eV": 0.12, "spare_eV": 0.33, "gained_by_changes_of_spin_state_eV": 0.01, "drift_of_the_total_energy_%_of_the_kick": -0.4}, {"kick_eV": 11.63, "outcome": "GeH leaves", "after_fs": 119, "steps_calculated": 104, "highest_rise_of_the_group's_centre_Å": 4.39, "kinetic_energy_along_the_normal_eV": 3.0, "binding_that_remains_eV": 0.15, "spare_eV": 2.87, "gained_by_changes_of_spin_state_eV": 0.04, "drift_of_the_total_energy_%_of_the_kick": -0.3}], "the_slowest_flight_that_left": {"about": "In r²SCAN, after the kick of 9.832 eV. The rise, the kinetic energy and the pull are along the normal, for the centre of mass of the kicked atoms with any ligands that hung on them, less any that have broken away. Their moment is that within the PAW spheres, which hold only part of it.", "columns": ["fs", "rise_Å", "kinetic_energy_eV", "the_cell's_potential_energy_eV", "pull_back_eV_per_Å", "moment_μB"], "rows": [[10.2, 0.51, 8.95, 0.85, 3.14, 0.0], [21.53, 1.03, 6.95, 2.62, 4.33, 0.0], [34.14, 1.52, 4.81, 4.51, 4.18, 0.0], [49.46, 2.01, 3.36, 5.58, 1.9, 0.06], [67.21, 2.51, 2.55, 5.6, 1.55, 0.0], [87.93, 3.0, 1.88, 6.45, 1.24, 0.0], [113.13, 3.51, 1.3, 6.76, 0.74, 0.11], [141.83, 4.01, 0.97, 7.02, 0.8, 0.24], [176.63, 4.51, 0.65, 7.18, 0.7, 0.28]], "hardest_pull_eV_per_Å": 4.39, "at_a_rise_of_Å": 1.2, "as_GeH_comes_clear": {"angle_from_the_normal_deg": 54, "kinetic_energy_of_its_sideways_motion_eV": 0.81, "kinetic_energy_of_its_rotation_and_vibration_eV": 0.47, "kinetic_energy_of_the_slab_eV": 0.93, "largest_move_of_an_atom_of_the_slab_Å": 1.15}}, "tests_of_the_method": {"The frozen removal energy in r²SCAN on a Γ-centred 3×3 mesh": {"eV": 6.43, "difference_eV": 0.0, "difference_%": 0.0}}, "structure": {"about": "In Å, with atoms counted from 0.", "cell": [[11.067, 0.0, 0.0], [0.0, 11.067, 0.0], [0.0, 0.0, 24.6]], "symbols": ["Si", "Si", "Ge", "Si", "Ge", "Si", "Ge", "Ge", "Ge", "Si", "Ge", "Si", "Si", "Si", "Ge", "Ge", "Si", "Ge", "Ge", "Si", "Ge", "Si", "Si", "Ge", "Si", "Ge", "Si", "Ge", "Si", "Ge", "Ge", "Si", "Ge", "Si", "Si", "Ge", "Si", "Ge", "Ge", "Si", "Ge", "Si", "Si", "Ge", "Ge", "Ge", "Si", "Si", "Si", "Ge", "Si", "Ge", "Si", "Ge", "Si", "Ge", "H", "H", "H", "H", "H", "H", "H", "H", "H", "H", "H", "H", "H", "H", "H", "H", "H", "H", "H", "H", "H", "H", "H", "H"], "positions": [[8.3, 5.533, 2.959], [0.0, 8.3, 2.959], [8.3, 0.0, 2.959], [0.0, 2.767, 2.959], [2.767, 5.533, 2.959], [5.533, 8.3, 2.959], [2.767, 0.0, 2.959], [5.533, 2.767, 2.959], [9.683, 4.15, 4.343], [1.383, 6.917, 4.343], [9.683, 9.683, 4.343], [1.383, 1.383, 4.343], [4.15, 4.15, 4.343], [6.917, 6.917, 4.343], [4.15, 9.683, 4.343], [6.917, 1.383, 4.343], [0.055, 5.512, 5.702], [2.754, 8.278, 5.742], [11.064, 0.047, 5.761], [2.722, 2.809, 5.672], [5.534, 5.534, 5.721], [8.256, 8.3, 5.685], [5.55, 11.046, 5.715], [8.334, 2.74, 5.787], [1.366, 4.125, 7.134], [4.163, 6.92, 7.224], [1.399, 9.705, 7.058], [4.115, 1.384, 6.985], [6.936, 4.166, 7.061], [9.664, 6.899, 6.986], [6.907, 9.665, 7.171], [9.717, 1.401, 7.233], [2.729, 5.491, 8.616], [5.537, 8.306, 8.647], [2.767, 11.056, 8.361], [5.536, 2.775, 8.365], [8.276, 5.544, 8.36], [11.053, 8.326, 8.363], [8.342, 11.059, 8.639], [0.038, 2.762, 8.582], [4.227, 4.078, 9.95], [6.988, 6.837, 9.846], [4.083, 9.777, 9.839], [6.827, 1.436, 9.937], [9.633, 4.238, 9.854], [1.286, 6.985, 9.929], [9.784, 9.611, 9.916], [1.457, 1.285, 9.824], [6.066, 5.081, 11.116], [8.8, 7.782, 11.122], [4.993, 0.453, 11.114], [7.776, 3.325, 11.162], [10.526, 6.05, 11.139], [2.265, 8.878, 11.125], [0.508, 10.594, 11.073], [3.258, 2.177, 11.147], [7.483, 4.721, 2.046], [9.133, 6.326, 2.044], [0.831, 9.102, 2.049], [10.237, 7.505, 2.044], [7.467, 10.225, 2.018], [9.121, 0.841, 2.006], [10.257, 1.954, 2.036], [0.807, 3.582, 2.037], [3.584, 6.371, 2.0], [1.93, 4.685, 2.029], [6.342, 9.119, 2.042], [4.724, 7.488, 2.036], [1.928, 10.234, 2.017], [3.598, 0.842, 2.015], [6.372, 3.599, 2.017], [4.704, 1.916, 2.021], [5.721, 5.489, 12.507], [8.372, 8.155, 12.558], [5.344, 0.043, 12.503], [8.187, 2.981, 12.611], [10.865, 5.653, 12.534], [2.665, 8.533, 12.577], [0.165, 11.002, 12.465], [2.829, 2.523, 12.589]], "held_atoms": [0, 1, 2, 3, 4, 5, 6, 7, 8, 9, 10, 11, 12, 13, 14, 15, 56, 57, 58, 59, 60, 61, 62, 63, 64, 65, 66, 67, 68, 69, 70, 71], "kicked_atoms": [49, 73], "direction_of_the_kick": [0, 0, 1], "moves_of_over_0.2_Å_by_the_end_of_the_trial_at_9.832_eV": {"Ge 32": [-0.05, 0.02, 0.24], "Ge 37": [-0.06, -0.11, 0.21], "Si 41": [0.12, 0.24, -0.07], "Ge 43": [-0.06, 0.13, 0.14], "Ge 44": [0.08, 0.03, 0.37], "Ge 45": [-0.06, -0.07, 0.34], "Si 46": [-0.35, -0.21, -0.03], "Si 47": [-0.12, 0.0, 0.17], "Si 48": [0.07, 0.26, 0.09], "Ge 49": [1.37, -1.4, 5.0], "Ge 51": [-0.09, 0.12, 0.19], "Si 52": [0.4, -0.26, 0.67], "Ge 53": [-0.09, 0.07, 0.2], "Si 54": [-0.35, -0.11, 0.07], "H 72": [-0.03, 0.23, 0.07], "H 73": [0.52, -0.69, 3.87], "H 75": [-0.2, 0.08, 0.21], "H 76": [0.9, -0.68, 0.21], "H 77": [-0.05, 0.18, 0.22], "H 78": [-0.36, -0.07, 0.06]}}, "run_times": ["r²SCAN relaxation in VASP (80 atoms): 371 s on 32 vCPUs (AMD EPYC).", "single point in VASP (r²SCAN), 6 runs (78 to 80 atoms): 66 to 615 s each on 32 vCPUs (AMD EPYC, Intel Xeon).", "single points of a free atom or molecule in VASP, in several spin states (r²SCAN), 3 runs (2 atoms): 42 to 75 s each on 16 vCPUs (AMD EPYC, Intel Xeon).", "a leg of a r²SCAN trajectory in VASP, 8 runs (80 atoms): 2,043 to 5,087 s each on 32 vCPUs (AMD EPYC, Intel Xeon).", "single points in VASP (r²SCAN, r²SCAN+rVV10, PBEsol, RPBE), 2 runs (78 to 80 atoms): 171 to 313 s each on 32 vCPUs (AMD EPYC).", "single points of a free atom or molecule in VASP, in several spin states (r²SCAN, r²SCAN+rVV10, PBEsol, RPBE) (2 atoms): 104 s on 16 vCPUs (AMD EPYC).", "r²SCAN single point in VASP, with Bader's charges by critic2 (80 atoms): 160 s on 32 vCPUs (AMD EPYC).", "single points in VASP (r²SCAN, HSE06), 2 runs (78 to 80 atoms): 586 to 1,450 s each on 32 vCPUs (AMD EPYC, Intel Xeon).", "single points of a free atom or molecule in VASP, in several spin states (r²SCAN, HSE06) (2 atoms): 57 s on 16 vCPUs (AMD EPYC)."]}